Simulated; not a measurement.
{"formula": "Li2CrP2O7", "space_group": "P2_1", "property": "refractive index and optical absorption", "method": {"name": "r²SCAN+U by independent particles, moved to HSE06's gap, without excitons, local fields, phonons or spin–orbit coupling", "program": "dft", "known_error": "We have no test on magnets, and in our tests on 54 other crystals with direct gaps over 1.2 eV, it missed the refractive index measured below the gap by 3% on average."}, "notes": ["In a magnet one shift for all transitions is crude, and those within an ion's own shell, which colour many such crystals, are missing.", "The onsets share the error of HSE06's gap. In our tests on 44 magnetic insulators of 3d metals, HSE06 missed the measured gap, mostly an edge of absorption, by 0.7 eV on average, and was usually too wide.", "Coordinates of k are in the reciprocal axes of the conventional cell.", "The remaining notes are on the crystal's structure and ground state.", "In our tests on oxides, the gap in r²SCAN with a U missed measured ones by 0.5 eV on average, and was about as often too wide as too narrow.", "r²SCAN+U can choose the wrong magnetic order, or give one to a crystal that really has none."], "caution": "The crystal's structure or ground state is in some doubt; see the notes after the results.", "structure": {"cell": {"a": 5.279, "b": 8.479, "c": 7.025, "beta": 110.07}, "sites": [["Li", "2a", 0.0864, 0, 0.3655], ["Li", "2a", 0.26, 0.824, 0.0988], ["Cr", "2a", 0.042, 0.1422, 0.7323], ["P", "2a", 0.3264, 0.4378, 0.0706], ["P", "2a", 0.3328, 0.3423, 0.4783], ["O", "2a", 0.1283, 0.3567, 0.8824], ["O", "2a", 0.1379, 0.4762, 0.4713], ["O", "2a", 0.2037, 0.5941, 0.1042], ["O", "2a", 0.2233, 0.1868, 0.526], ["O", "2a", 0.3323, 0.3188, 0.2511], ["O", "2a", 0.3836, 0.873, 0.383], ["O", "2a", 0.3921, 0.9532, 0.934]], "relaxed_in": "r²SCAN+U (U = 1 eV on Cr)", "starting_structure": "a calculated one from the Materials Project"}, "values": {"refractive_index_at_long_wavelengths": 1.56, "electronic_permittivity": 2.42, "refractive_index_at_589_nm": 1.57, "refractive_index_at_589_nm_by_polarisation": {"nearly perpendicular to the ab plane": 1.56, "along b": 1.57, "at 4° from a": 1.58}, "birefringence_at_long_wavelengths": 0.016, "birefringence_at_589_nm": 0.017, "abbe_number": 72, "onset_of_direct_absorption_at_1_per_μm_eV": 4.61, "onset_above_band_gap_eV": 0.21, "onset_of_direct_absorption_at_10_per_μm_eV": 7.92, "direct_absorption_at_589_nm_per_μm": 0, "efficiency_of_an_ideal_solar_cell_0.5_μm_thick_by_direct_absorption_percent": 0.0}, "ground_state": {"method": "r²SCAN+U", "program": "dft", "energy_above_hull_meV_per_atom": 45, "magnetic_order": "ferromagnetic", "kind_of_order_is_decided_in_this_method": false}, "notes_on_the_results": {"notes": ["Every transition is moved up by 1.85 eV, which makes the least direct gap 4.40 eV, as in HSE06. That is also its band gap.", "The transition across r²SCAN+U's least direct gap, at the zone-boundary point k = (0.5, 0, −0.5), is weak: its Kane energy 2|p|²/m is 0.02 eV, as a mean over polarisations. No transition at that point up to 3.0 eV higher has a mean Kane energy of 1 eV.", "Some polarisation reaches 1 per μm at 4.56 eV, and each has done so by 5.13 eV. But they don't all reach it at once until 7.34 eV.", "Up to 11 eV, the mean ε₂, smoothed by 0.1 eV, has peaks of 0.80 at 8.5 eV and 1.7 at 10.4 eV.", "The remaining notes are on the crystal's structure and ground state.", "Another structure of this formula, one from the Materials Project in space group C2/c, lies 23 meV per atom below the crystal.", "The magnetic order is undecided, since the lowest states are too close to rank with confidence.", "The gap depends on the order: in r²SCAN+U and on the same k-points, another state, with opposed spins and no net moment, has a gap that is 0.12 eV wider."]}, "run_times": {"this_property": ["HSE06 single point with band energies (24 atoms, 36 k-points, bands at 7 k-points, spin-polarised): 41 s on 16 vCPUs (AMD EPYC).", "r²SCAN+U single point with independent-particle optics (24 atoms, 144 k-points, 153 bands, k·p interpolation between the k-points, spin-polarised): 2.8 min on 16 vCPUs (Intel Xeon).", "r²SCAN+U single point with independent-particle optics (24 atoms, 144 k-points, 1 k-point for the optics, 47 empty bands, spin-polarised): 1.7 min on 16 vCPUs (Intel Xeon).", "Together these used 82 vCPU-minutes."]}}